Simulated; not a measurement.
{"formula": "BaSc4O6", "space_group": "Cmcm", "property": "orbital make-up of the electronic states", "method": {"name": "r²SCAN, with Löwdin's projections of the states", "program": "our DFT code", "known_error": "In our tests on 61 crystals, our DFT code and VASP agreed within 0.05 eV on a centre and 1 point on a share nine times in ten, but another choice of orbitals often changes a share by 10 to 60% of itself, and typically moves a centre by 0.1 eV, or by 0.3 for an early metal's d and 0.7 for a metal's p."}, "notes": ["Our DFT code projects the states on free atoms' orbitals, made orthogonal by Löwdin's method, and our own script averages over energy, so counts and shares are approximate.", "A shell's centre is the mean energy of the middle 80% of its filled states, over all its element's atoms, and its marks are the means around their 10% and 90% points. Its count includes its share of the bonds, so a formally empty shell has one too.", "What a shell has below the lowest energy that is counted, as in the 2s bands of N, O and F, is left out, so its count can be short.", "Energies are from the Fermi level, and states are counted down to −12 eV, or −17 for Ba 5p. A shell may have gaps between its marks, so its centre is a mean and needn't be a level. Weight in a distant band can pull a mark far out, and the centre too.", "Densities of states are of both spins, and are converged to about 5%, except beside narrow peaks and in dips. Those at the Fermi level are averaged over about 0.1 eV, so beside a steep edge they take in its tail.", "The rest of the states lies in shells that aren't named, such as most elements' outer s, or in no orbital, as between the atoms. Most metals' empty p shells aren't projected on, so their neighbours' counts and shares take in part of that weight.", "The empty d shell of Ba is projected on for the shares, and not for the counts.", "The d shells of Ba and Sc are wide enough to take in part of the neighbours' states, so their weight in the filled states and at the Fermi level can be too high.", "These states are calculated without spin–orbit coupling, which would split Ba 5p."], "structure": {"cell": {"a": 3.21, "b": 10.545, "c": 16.389}, "sites": [["Ba", "4c", 0, 0.1551, 0.25], ["Sc", "8f", 0, 0.099, 0.6296], ["Sc", "8f", 0, 0.3634, 0.5409], ["O", "4a", 0, 0, 0], ["O", "4c", 0, 0.851, 0.25], ["O", "8f", 0, 0.2716, 0.0829], ["O", "8f", 0, 0.4709, 0.6457]], "relaxed_in": "r²SCAN", "starting_structure": "a calculated one from the Alexandria database"}, "values": {"filled_shells": {"Ba 5p": {"electrons_per_atom": 5.8, "centre_eV": -14.23, "lower_mark_eV": -15.1, "upper_mark_eV": -11.9}, "Sc 3d": {"electrons_per_atom": 1.4, "centre_eV": -4.95, "lower_mark_eV": -7.6, "upper_mark_eV": -0.2}, "O 2p": {"electrons_per_atom": 5.0, "centre_eV": -6.25, "lower_mark_eV": -7.6, "upper_mark_eV": -4.8}}, "states_at_the_fermi_level_per_eV_per_atom": 0.4, "mean_states_per_eV_per_atom_in_ranges_from_the_fermi_level": {"−1.5 to 0 eV": 0.12, "−0.3 to 0 eV": 0.3, "0 to 0.3 eV": 0.42, "0 to 1.5 eV": 0.5}, "shares_at_the_fermi_level_percent": {"Sc 3d": 82, "O 2p": 9, "Ba 5d": 5, "the rest": 3}, "states_at_the_fermi_level_per_eV_per_atom_of_its_element": {"Ba 5d": 0.22, "Sc 3d": 0.92, "O 2p": 0.07}}, "ground_state": {"method": "r²SCAN", "program": "our DFT code", "energy_above_hull_meV_per_atom": 139, "magnetic_order": "none"}, "notes_on_the_results": {"notes": ["Within 1.5 eV of the Fermi level the density of states, per eV and atom and averaged over about 0.1 eV, is highest (0.78) at the upper end of that range. Within 1.5 eV of the Fermi level it is lowest (0.012) at the lower end of that range."]}, "run_times": {"this_property": ["Our DFT code, r²SCAN single point with density of states, 2 runs (22 atoms, 432 k-points, 1,764-point k-mesh for the density of states): 1.8 to 3.2 min each on 16 vCPUs (Intel Xeon).", "Of these, the runs added for the analysis of the shells (methods run: r²SCAN) used 29 vCPU-minutes.", "Of these, the runs added for the analysis of the Fermi level (methods run: r²SCAN) used 52 vCPU-minutes.", "A calculation may also rest on runs that weren't added for it."]}}